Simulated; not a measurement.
{"formula": "Ni2Te3O8", "space_group": "C2/c", "property": "altermagnetism and spin splitting", "method": {"name": "r²SCAN+U (U = 2.4 eV on Ni)", "program": "dft", "known_error": "Its classing of a given order agreed with a second analysis for all 137 antiferromagnets in our tests, so it is as sure as the calculated order and structure."}, "notes": ["The values leave out spin–orbit coupling.", "The remaining notes are on the crystal's structure and ground state.", "In our tests on oxides of divalent Mn or Ni, the gap in r²SCAN with a U was mostly too narrow, by up to 1.8 eV.", "r²SCAN+U can choose the wrong magnetic order, or give one to a crystal that really has none."], "values": {"is_altermagnet": false, "largest_spin_moment_within_a_sphere_μB": 1.7, "best_other_order_less_best_altermagnet_meV_per_magnetic_atom": -4.9}, "structure": {"cell": {"a": 12.466, "b": 5.219, "c": 11.499, "beta": 98.56}, "sites": [["Ni", "8f", 0.2351, 0.1796, 0.3559], ["Te", "4e", 0, 0.8221, 0.25], ["Te", "8f", 0.1353, 0.1835, 0.0572], ["O", "8f", 0.0815, 0.0515, 0.3539], ["O", "8f", 0.113, 0.1468, 0.6322], ["O", "8f", 0.2014, 0.3447, 0.1966], ["O", "8f", 0.2343, 0.4911, 0.974]], "relaxed_in": "r²SCAN+U (U = 2.4 eV on Ni)", "starting_structure": "a calculated one from the Materials Project"}, "ground_state": {"method": "r²SCAN+U", "program": "dft", "energy_above_hull_meV_per_atom": 0, "magnetic_order": "antiferromagnetic"}, "notes_on_the_results": {"notes": ["In the calculated order, spins are opposed in all of the Ni–Ni pairs at 3.36 Å and in all at 3.63 Å. The real crystal's pattern can be another.", "It isn't an altermagnet, since a translation takes one spin's atoms to the other's, which makes the two spins' bands the same at every k-point. Of the orders that were searched, the best altermagnet lies 4.9 meV per Ni higher. That compares the best order of each sort on the structure and k-points of the search's rougher runs, and so leaves out what each gains by relaxing."]}}